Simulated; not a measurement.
{"material": "amorphous Fe₆₀Ti₁₉B₁₄Si₇", "nominal_atomic_percent": {"B": 14.0, "Fe": 60.0, "Si": 7.0, "Ti": 19.0}, "how_its_cells_were_made": "The learned potential PET-OMat-S 1.0 cooled 4 melts of about 100 atoms (starting temperature 2400 to 2800 K) at 67 to 78 K/ps, with its pressure corrected to DFT's, to 45% of their starting temperature, and then to 300 K in a few ps. VASP, in r²SCAN at one k-point, with collinear spin from a ferromagnetic start, then relaxed each glass's atoms and volume at 0 K. So fast a quench leaves more disorder than a real glass has, and the composition may really crystallise or unmix.", "cell": "Number 2 of 4. One cell's values scatter about the glass's.", "atoms_in_the_cell": {"B": 14, "Fe": 60, "Si": 7, "Ti": 19}, "structure": {"method": "A learned potential's quench, relaxed in r²SCAN by VASP.", "cubic_cell_side_angstrom": 10.538, "positions_angstrom": {"B": [[4.07, 2.74, 7.9], [10.54, 4.81, 10.13], [8.46, 8.32, 1.1], [3.03, 4.26, 1.5], [4.53, 8.45, 2.34], [7.18, 10.52, 6.85], [2.37, 3.76, 4.91], [9.64, 4.53, 5.76], [7.76, 5.25, 3.81], [9.74, 10.29, 3.45], [8.83, 1.32, 3.49], [4.53, 1.97, 3.65], [7.8, 8.84, 6.24], [0.93, 3.89, 8.86]], "Fe": [[7.62, 7.41, 4.55], [10.14, 0.93, 5.08], [3.55, 5.36, 5.17], [1.25, 3.23, 0.66], [3.51, 6.23, 2.13], [1.81, 1.95, 8.79], [2.56, 8.27, 1.45], [8.72, 3.31, 4.16], [7.41, 5.74, 8.29], [5.41, 7.98, 8.78], [6.84, 1.82, 3.14], [5.82, 1.8, 7.18], [2.4, 2.66, 2.88], [3.3, 9.59, 5.46], [2.38, 3.74, 7.17], [3.54, 0.76, 7.2], [1.1, 7.97, 10.09], [6.47, 1.54, 0.38], [8.79, 2.44, 1.47], [3.31, 6.93, 9.91], [9.78, 5.98, 4.23], [7.05, 3.99, 2.32], [1.0, 5.14, 5.98], [5.26, 0.72, 5.04], [9.8, 2.86, 9.59], [6.84, 9.48, 0.0], [6.7, 8.47, 2.28], [0.15, 8.61, 7.94], [5.63, 0.06, 2.36], [0.32, 1.45, 2.7], [1.21, 10.32, 6.7], [4.02, 2.83, 5.73], [4.46, 7.38, 5.86], [4.01, 1.4, 9.51], [0.86, 7.19, 2.84], [1.82, 10.11, 9.52], [9.93, 6.8, 0.8], [5.78, 3.19, 9.25], [5.22, 4.48, 7.14], [7.9, 1.71, 5.81], [4.28, 4.06, 3.26], [5.69, 10.44, 8.68], [9.63, 4.74, 7.99], [9.21, 8.34, 2.98], [7.36, 7.12, 10.38], [9.83, 8.83, 5.19], [7.71, 5.11, 5.86], [5.19, 7.37, 0.74], [1.6, 5.69, 0.74], [7.83, 6.34, 2.07], [1.18, 9.63, 4.06], [1.82, 5.05, 3.31], [3.18, 7.78, 3.86], [9.41, 9.3, 9.94], [5.57, 9.35, 6.56], [5.33, 5.72, 9.22], [9.18, 10.29, 6.93], [0.44, 3.37, 4.46], [7.67, 8.77, 8.27], [10.45, 1.03, 0.28]], "Si": [[7.64, 3.43, 7.66], [3.43, 6.06, 7.52], [6.6, 7.1, 6.7], [5.3, 8.93, 4.21], [10.46, 0.55, 8.6], [9.3, 6.96, 9.13], [2.21, 1.01, 0.86]], "Ti": [[5.34, 4.9, 0.91], [4.4, 2.28, 1.32], [1.56, 7.49, 5.72], [1.12, 6.14, 8.44], [3.22, 4.22, 9.59], [9.33, 6.85, 6.6], [10.01, 4.54, 2.08], [8.06, 4.5, 10.34], [7.6, 10.11, 4.4], [3.1, 8.71, 7.93], [2.13, 1.43, 5.08], [5.6, 6.27, 3.6], [6.18, 3.44, 4.86], [7.96, 1.07, 8.95], [10.29, 2.6, 6.95], [4.26, 9.72, 0.23], [8.33, 0.07, 1.61], [0.43, 9.5, 1.54], [3.3, 10.45, 2.98]]}}, "density": {"method": "The volume that VASP's r²SCAN gave after the learned potential's quench.", "known_error": "Against 31 measured amorphous metals it was 3% high on average, and its root-mean-square error in a change was 9%.", "g_per_cm3": 6.54}}